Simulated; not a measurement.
{"formula": "BaEuAl4O8", "space_group": "Imm2", "property": "band gap", "method": {"name": "HSE06, without phonons or spin–orbit coupling", "program": "our DFT code", "known_error": "In our tests on three rock-salt chalcogenides of divalent europium, HSE06's gap was 1 to 1.5 eV narrower than the measured one, and we have no test on its other compounds."}, "notes": ["The least direct gap is taken within one spin.", "With divalent europium this gap depends on the code: VASP's is usually about 0.3 eV narrower than our DFT code's.", "HSE06 with spin–orbit coupling isn't set up here for magnets.", "Coordinates of k are in the reciprocal axes of the conventional cell.", "The remaining notes are on the crystal's structure and ground state.", "r²SCAN can make the volume of a compound of divalent Eu 5% too small.", "r²SCAN puts europium's filled 4f states too high, so the real gap may be much wider than r²SCAN's.", "r²SCAN can choose the wrong magnetic order, or give one to a crystal that really has none."], "caution": "The crystal's structure or ground state is in some doubt; see the notes after the results.", "values": {"band_gap_eV": 2.26, "gap_type": "indirect, but nearly direct", "valence_top_at": "zone-boundary point k = (0.5, 0, 0.5)", "conduction_bottom_at": "Γ", "least_direct_gap_eV": 2.27, "least_direct_gap_at": "Γ", "band_gap_with_spin_orbit_eV": null}, "structure": {"cell": {"a": 8.332, "b": 9.11, "c": 5.08}, "sites": [["Ba", "2a", 0, 0, 0], ["Eu", "2b", 0, 0.5, 0.4479], ["Al", "8e", 0.2032, 0.3332, 0.9665], ["O", "4c", 0.2122, 0, 0.5741], ["O", "4d", 0, 0.3292, 0.0529], ["O", "8e", 0.2165, 0.3228, 0.6211]], "relaxed_in": "r²SCAN", "starting_structure": "a guess, made by putting other elements into another crystal's structure, and relaxing or resizing it with learned potentials"}, "ground_state": {"method": "r²SCAN", "program": "our DFT code", "energy_above_hull_meV_per_atom": 0, "band_gap_eV": 0.31, "magnetic_order": "ferromagnetic", "kind_of_order_is_decided_in_this_method": false}, "notes_on_the_results": {"notes": ["Both edges belong to the majority spin.", "The remaining notes are on the crystal's structure and ground state.", "The magnetic order is undecided, since the lowest states are too close to rank with confidence."]}, "run_times": {"this_property": ["Our DFT code, HSE06 single point with band energies (14 atoms, 45 k-points, bands at 6 k-points, spin-polarised): 46 s on 16 vCPUs (Intel Xeon)."]}}